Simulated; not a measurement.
{"material": "Fm-3m TaN(100) on P6₃/mmc Zr(10-11)", "family": "joints between two conductors", "design": {"substrate": "Zr", "film": "TaN Fm-3m", "fit": 1}, "method": "One abrupt interface between two stoichiometric slabs in vacuum, at 0 K, with the film strained to the substrate. Indices are on the axes of each space group's standard setting. Each crystal was relaxed beforehand in r²SCAN+rVV10 in VASP. The learned potential PET-MAD ranked its faces and endings, and with D3 chose the arrangement, and but for magnetic metals and some other magnets set the film's thinning and inner displacements and each slab's far face, which DFT holds as they are. r²SCAN+rVV10 in our DFT code (PAW, 480 eV, dipole correction) relaxed up to 6 Å on each side of the interface, and the same atoms of each slab alone, for up to three pairs of endings. The values are those of the pair with the highest work of separation less the cost of its two cuts, which is the potential's less what the bare slabs gain in DFT.", "check_against_measurements": {"summary": "The works were compared with published values for 30 pairs. The 6 pairs of solid elements, whose values rest on estimated surface energies, were 0.27 J/m² off (root mean square), but the 24 of a metal on a carbide, nitride or boride, mostly measured as liquid drops and then raised by 28% (the median by which the solid metals' calculated surface energies exceed their liquids' measured surface tensions), were 1.3 J/m² too high on average, and their differences hardly beat predicting none (1.15 against 1.26 J/m²). The work functions of 41 faces, nearly all of elements, were 0.31 eV off, and 0.11 eV too low on average. Works between other compounds, and the distance, are unchecked. About a fifth of the library was added after this comparison: most of its magnets, ordered alloys and semimetals, every crystal of over 24 atoms, and those with Pr, Nd or a noble gas.", "properties": {"work of separation": {"bar": "missed, with an error in a change of 1.18 J/m², against a bar of 0.45 and 1.44 for predicting no change", "least_change_taken_as_resolved": "1.45 J/m²"}, "contact potential": {"bar": "missed, with an error in a change of 0.41 eV, against a bar of 0.30 and 0.82 for predicting no change", "least_change_taken_as_resolved": "0.45 eV"}}}, "warnings": ["Nothing tests how far the two crystals would react in time, or whether this interface could be grown. Other faces, endings or oxygen contents can give very different values."], "caution": "Some of these results are doubtful; see the notes after them.", "substrate": {"formula": "Zr", "space_group": "P6_3/mmc", "lattice_lengths_A": [3.236, 3.236, 5.14], "face": "(10-11)", "cells_in_the_ending": 1, "outer_planes_before_relaxing": "Zr, Zr at 0.4 Å, Zr at 2.5 Å, Zr at 2.9 Å", "bare_work_function_eV": 3.85}, "film": {"formula": "TaN", "space_group": "Fm-3m", "lattice_lengths_A": [4.389, 4.389, 4.389], "face": "(100)", "cells_in_the_ending": 1, "outer_planes_before_relaxing": "TaN, TaN at 2.2 Å", "on_the_relaxed_bare_face": "each element's outermost atom lies at a depth of 0.0 Å for N and 0.4 Å for Ta", "note": "The lattice lengths are the unstrained crystal's, and the bare levels the strained film's.", "bare_work_function_eV": 3.05}, "fit": "6 cells of TaN(100) on 3 of Zr(10-11), with [01-1] along [2-1-1-3], in 56.8 Å² and 102 atoms; the film is strained by +2.0% and −3.5% in the plane and +0.7% along its normal", "values": {"work_of_separation_J_per_m2": 3.84, "shortest_distance_across_A": 2.21, "contact_potential_eV": -0.81}, "standard_errors": {}, "definitions": {"work_of_separation_J_per_m2": "The energy to part the interface into two relaxed slabs, with the film still strained.", "shortest_distance_across_A": "The shortest distance between an atom of the substrate and one of the film.", "contact_potential_eV": "The film's work function less the substrate's, on the bare faces that join."}, "search": ["the learned potential PET-MAD, with D3's dispersion, relaxed 32 placings, and has a work of separation of 3.70 J/m² for this one", "Zr ends, before relaxing and in one cell of its face, in Zr, Zr at 0.4 Å, Zr at 2.5 Å, Zr at 2.9 Å", "TaN ends, before relaxing and in one cell of its face, in TaN, TaN at 2.2 Å"], "other_endings": [], "bonding": "shortest distance across 2.21 Å (N–Zr, the film's atom first); contacts within 1.17 times their covalent radii and 0.7 Å of both atoms' shortest: N–Zr 10.6 per nm² at 2.21–2.27 Å", "structure": {"cell_A": [[1.618, 5.855, 0.0], [-9.709, 0.0, 0.0], [0.0, 0.0, 38.4]], "symbols": "Zr Zr Zr Zr Zr Zr Zr Zr Zr Zr Zr Zr Zr Zr Zr Zr Zr Zr Zr Zr Zr Zr Zr Zr Zr Zr Zr Zr Zr Zr Ta N Ta N Ta N Ta N Ta N Ta N Ta N Ta N Ta N Ta N Ta N Ta N Ta N Ta N Ta N Ta N Ta N Ta N Ta N Ta N Ta N Ta N Ta N Ta N Ta N Ta N Ta N Ta N Ta N Ta N Ta N Ta N Ta N Ta N Ta N Ta N", "substrate_atoms": 30, "positions_from_the_learned_potential_A": [[-6.48, 1.28, 7.39], [-6.48, 4.51, 7.78], [-4.85, 2.52, 9.66], [-4.86, 5.69, 10.15], [-6.47, 3.85, 12.18], [-4.85, 1.15, 12.59], [-4.87, 5.19, 14.73], [-6.2, 2.43, 15.0], [-4.8, 0.51, 17.35], [-4.05, 3.46, 17.43], [-3.24, 1.28, 7.39], [-3.25, 4.51, 7.78], [-1.61, 2.52, 9.66], [-1.62, 5.69, 10.15], [-3.24, 3.85, 12.18], [-1.62, 1.15, 12.59], [-1.73, 4.96, 14.67], [-3.01, 2.1, 14.98], [-0.26, 5.25, 17.41], [-1.15, 2.32, 17.46], [-0.01, 1.28, 7.39], [-0.01, 4.51, 7.78], [-8.08, 2.52, 9.66], [-8.09, 5.69, 10.15], [0.0, 3.85, 12.18], [-8.09, 1.15, 12.59], [-8.09, 5.55, 14.75], [0.4, 2.79, 14.99], [-7.89, 1.22, 17.36], [-7.07, 4.2, 17.42], [-0.35, 5.32, 30.64], [0.73, 3.37, 31.01], [0.79, 3.31, 28.72], [-0.29, 5.27, 28.46], [-0.33, 5.32, 26.23], [0.74, 3.38, 26.45], [0.84, 3.2, 24.24], [-0.21, 5.15, 23.98], [-0.24, 5.15, 21.79], [0.86, 3.2, 22.01], [0.75, 3.36, 19.72], [-0.34, 5.35, 19.66], [-1.15, 2.39, 30.64], [-0.08, 0.44, 31.01], [-0.02, 0.39, 28.72], [-1.1, 2.34, 28.46], [-1.14, 2.39, 26.23], [-0.07, 0.46, 26.45], [-0.07, 0.5, 24.24], [-1.18, 2.46, 23.99], [-1.16, 2.47, 21.8], [-0.1, 0.52, 22.01], [0.02, 0.28, 19.71], [-1.05, 2.25, 19.68], [-4.93, 0.44, 30.64], [-2.23, 4.35, 31.01], [-2.18, 4.29, 28.72], [-4.87, 0.39, 28.46], [-4.92, 0.44, 26.23], [-2.23, 4.36, 26.45], [-2.23, 4.41, 24.24], [-4.95, 0.51, 23.97], [-4.93, 0.51, 21.78], [-2.26, 4.42, 22.02], [-2.14, 4.26, 19.71], [-4.82, 0.33, 19.63], [-4.12, 3.37, 30.64], [-3.04, 1.42, 31.01], [-2.99, 1.36, 28.72], [-4.06, 3.32, 28.46], [-4.11, 3.37, 26.23], [-3.04, 1.43, 26.45], [-2.94, 1.25, 24.24], [-3.99, 3.2, 23.98], [-4.01, 3.21, 21.8], [-2.91, 1.25, 22.01], [-3.03, 1.47, 19.71], [-4.13, 3.42, 19.67], [-7.9, 1.42, 30.64], [-5.2, 5.32, 31.01], [-5.14, 5.27, 28.72], [-7.84, 1.36, 28.46], [-7.89, 1.42, 26.23], [-5.2, 5.34, 26.45], [-5.09, 5.15, 24.24], [-7.76, 1.24, 23.97], [-7.79, 1.25, 21.78], [-5.07, 5.15, 22.0], [-5.17, 5.35, 19.69], [-7.9, 1.43, 19.63], [-7.09, 4.34, 30.64], [-6.01, 2.4, 31.01], [-5.95, 2.34, 28.72], [-7.03, 4.29, 28.46], [-7.08, 4.35, 26.23], [-6.0, 2.41, 26.45], [-6.0, 2.45, 24.23], [-7.11, 4.41, 23.98], [-7.09, 4.41, 21.8], [-6.03, 2.47, 22.0], [-5.93, 2.25, 19.71], [-6.97, 4.18, 19.67]], "relaxed_positions_A": [[-6.48, 1.28, 7.39], [-6.48, 4.51, 7.78], [-4.85, 2.52, 9.66], [-4.86, 5.69, 10.15], [-6.47, 3.85, 12.18], [-4.85, 1.15, 12.59], [-4.89, 5.18, 14.7], [-6.31, 2.39, 15.03], [-4.81, 0.54, 17.37], [-4.08, 3.49, 17.48], [-3.24, 1.28, 7.39], [-3.25, 4.51, 7.78], [-1.61, 2.52, 9.66], [-1.62, 5.69, 10.15], [-3.24, 3.85, 12.18], [-1.62, 1.15, 12.59], [-1.76, 5.03, 14.65], [-3.21, 2.24, 14.95], [-0.29, 5.2, 17.41], [-1.23, 2.27, 17.48], [-0.01, 1.28, 7.39], [-0.01, 4.51, 7.78], [-8.08, 2.52, 9.66], [-8.09, 5.69, 10.15], [0.0, 3.85, 12.18], [-8.09, 1.15, 12.59], [-8.05, 5.41, 14.7], [0.27, 2.7, 14.94], [-8.01, 1.2, 17.36], [-7.11, 4.14, 17.43], [-0.45, 5.38, 30.64], [0.63, 3.44, 31.01], [0.69, 3.38, 28.72], [-0.39, 5.33, 28.46], [-0.44, 5.38, 26.24], [0.64, 3.45, 26.46], [0.84, 3.18, 24.24], [-0.25, 5.14, 24.02], [-0.29, 5.16, 21.81], [0.82, 3.22, 22.0], [0.7, 3.36, 19.74], [-0.39, 5.37, 19.64], [-1.26, 2.46, 30.64], [-0.18, 0.51, 31.01], [-0.12, 0.45, 28.72], [-1.2, 2.4, 28.46], [-1.25, 2.46, 26.24], [-0.17, 0.52, 26.46], [-0.1, 0.49, 24.23], [-1.18, 2.44, 24.02], [-1.21, 2.49, 21.82], [-0.13, 0.52, 22.0], [-0.02, 0.24, 19.75], [-1.08, 2.2, 19.68], [-5.03, 0.51, 30.64], [-2.33, 4.41, 31.01], [-2.28, 4.35, 28.72], [-4.97, 0.45, 28.46], [-5.02, 0.51, 26.24], [-2.33, 4.42, 26.46], [-2.26, 4.4, 24.23], [-4.95, 0.49, 24.01], [-4.99, 0.54, 21.79], [-2.31, 4.42, 22.0], [-2.15, 4.22, 19.76], [-4.84, 0.29, 19.62], [-4.22, 3.43, 30.64], [-3.14, 1.48, 31.01], [-3.09, 1.43, 28.72], [-4.17, 3.38, 28.46], [-4.21, 3.43, 26.24], [-3.14, 1.5, 26.46], [-2.94, 1.22, 24.24], [-4.02, 3.19, 24.03], [-4.06, 3.21, 21.83], [-2.96, 1.26, 22.0], [-3.08, 1.48, 19.75], [-4.17, 3.45, 19.69], [-8.0, 1.48, 30.64], [-5.3, 5.39, 31.01], [-5.25, 5.33, 28.72], [-7.94, 1.43, 28.46], [-7.99, 1.48, 26.24], [-5.3, 5.4, 26.46], [-5.1, 5.13, 24.24], [-7.8, 1.24, 24.01], [-7.83, 1.26, 21.8], [-5.12, 5.16, 22.0], [-5.22, 5.38, 19.74], [-7.97, 1.44, 19.62], [-7.19, 4.41, 30.64], [-6.11, 2.46, 31.01], [-6.06, 2.4, 28.72], [-7.13, 4.36, 28.46], [-7.18, 4.41, 26.24], [-6.11, 2.47, 26.46], [-6.03, 2.44, 24.23], [-7.11, 4.39, 24.01], [-7.14, 4.44, 21.81], [-6.07, 2.48, 21.99], [-5.97, 2.23, 19.75], [-7.0, 4.15, 19.67]], "largest_force_eV_per_A": 0.064}, "notes_on_the_results": {"warnings": ["The joined cell has rearranged, moving an atom of Zr in Zr by 1.6 Å, and another search could end elsewhere."]}, "run_times": ["structure search with the learned potential PET-MAD and D3 (102 atoms): 130 s on 16 vCPUs (AMD EPYC).", "r²SCAN+rVV10 relaxation of a slab in our DFT code, 3 runs (30 to 102 atoms): 39 to 275 s each on 16 vCPUs (AMD EPYC).", "r²SCAN+rVV10 single point of a slab in our DFT code, 3 runs (30 to 102 atoms): 39 to 229 s each on 16 vCPUs (AMD EPYC)."]}